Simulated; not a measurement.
{"formula": "AgPdTe2", "space_group": "Pmma", "property": "electric field gradients and quadrupole couplings", "method": {"name": "r²SCAN", "program": "our DFT code", "known_error": "In our tests on 74 crystals, 83 quadrupole couplings of various elements lay typically 10% from the measured ones, and within 25% four times in five, though small ones can be far off."}, "notes": ["The gradients are for atoms at rest. Vzz is the tensor's principal value of largest size. A coupling is the size of eQVzz/h, for the isotope's tabulated quadrupole moment Q (Stone, IAEA, INDC(NDS)-0833, 2021). A site's number counts its element's sites in the structure's order.", "Spin–orbit coupling is left out, which can move the gradients at and beside Te. In our tests it moved some heavy elements' by next to nothing, and Bi's in Bi₂Se₃ by over half.", "The gradient at Pd is what is left of large parts that cancel. In our repeats of gradients over 0.3 × 10²¹ V/m² that passed our other checks, our DFT code's and VASP's sizes differed by over a quarter at 3 of 36 sites of Pd and 12 of 55 of Pt."], "caution": "Some of these results are doubtful; see the notes after them.", "values": {"sites": {"Ag": {"Vzz_1e21_V_per_m2": 1.68, "asymmetry": 0.51}, "Pd": {"Vzz_1e21_V_per_m2": -2.58, "asymmetry": 0.6, "Vzz_axis": "towards a neighbouring Pd", "isotope": "105Pd", "quadrupole_coupling_size_MHz": 41.3, "highest_NQR_line_MHz": 11.7}, "Te1": {"Vzz_1e21_V_per_m2": -16.2, "asymmetry": 0.41}, "Te2": {"Vzz_1e21_V_per_m2": 9.39, "asymmetry": 0.9}}}, "structure": {"cell": {"a": 5.806, "b": 4.276, "c": 7.571}, "sites": [["Ag", "2a", 0, 0, 0], ["Pd", "2d", 0, 0.5, 0.5], ["Te", "2e", 0.25, 0, 0.3541], ["Te", "2f", 0.25, 0.5, 0.8122]], "relaxed_in": "r²SCAN", "starting_structure": "a calculated one from the Alexandria database"}, "ground_state": {"method": "r²SCAN", "program": "our DFT code", "energy_above_hull_meV_per_atom": 64, "magnetic_order": "none"}, "notes_on_the_results": {"notes": ["At Pd, a coarser mesh of k-points changes the gradient by 8%.", "By Löwdin's projections, Pd's d orbitals hold 9.27 electrons, and dxy + dx²−y² − (dxz + dyz)/2 − dz² is −0.05, with z along the axis of Vzz. These counts move charge from anions to cations, so they compare only between sites with like neighbours, and to about 0.03 electron. A positive imbalance makes Vzz more positive, but uneven p orbitals, which aren't counted, often outweigh it.", "At Ag, Te1 and Te2, a coarser mesh of k-points may change the gradient by up to a quarter, or by 0.04 × 10²¹ V/m² where it is small.", "Where the asymmetry is near 1, Vzz's sign and axis say little."]}, "run_times": {"this_property": ["Our DFT code, r²SCAN single point with electric field gradients, 2 runs (8 atoms): 12 s (960 k-points) and 24 s (2,080 k-points) on 16 vCPUs (AMD EPYC).", "Our DFT code, r²SCAN single point (8 atoms, 480 k-points): 42 s on 4 vCPUs (AMD EPYC).", "Together these used 12 vCPU-minutes."]}}